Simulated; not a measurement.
{"formula": "CdIn4As4S", "space_group": "R3m", "property": "point defect", "of": {"defect": "Cd vacancy"}, "method": {"name": "HSE06 supercell at one k-point, with the atoms held where r²SCAN+rVV10 left them after a search in PBEsol, and corrected for its size", "program": "VASP 6.6.1, with our DFT code for the band gap and the permittivities, our DFT code for the step to the valence-band top, and pydefect 0.10.1 for the correction", "known_error": "This sort of defect wasn't checked systematically, but donors' levels deeper than 0.1 eV were 0.3 eV from measured ones on average, and anion vacancies' 0.5 eV. Any check of this hybrid's levels against measurement, here or in the notes, used r²SCAN's step from the supercell's highest filled level to the valence-band top. None was repeated with the hybrid's own step, which is used here. That step is calculated in our DFT code, and is taken to be the same in VASP."}, "caution": "Some of these results are doubtful; see the notes after them.", "structure": {"cell": {"a": 4.275, "c": 52.262}, "sites": [["Cd", "3a", 0, 0, 0], ["In", "3a", 0, 0, 0.1996], ["In", "3a", 0, 0, 0.3983], ["In", "3a", 0, 0, 0.6003], ["In", "3a", 0, 0, 0.7988], ["As", "3a", 0, 0, 0.1489], ["As", "3a", 0, 0, 0.5496], ["As", "3a", 0, 0, 0.7481], ["As", "3a", 0, 0, 0.9504], ["S", "3a", 0, 0, 0.3504]], "relaxed_in": "r²SCAN+rVV10", "starting_structure": "a calculated one from the Materials Project"}, "values": {"host_band_gap_eV": 0.47, "stable_charges": [0, -1, -2], "further_charges_may_be_stable": true, "transition_levels": [{"charges": "0/-1", "above_valence_band_eV": null, "below_conduction_band_eV": null}, {"charges": "-1/-2", "above_valence_band_eV": null, "below_conduction_band_eV": null}]}, "ground_state": {"method": "r²SCAN+rVV10", "program": "our DFT code", "energy_above_hull_meV_per_atom": 13, "magnetic_order": "none"}, "notes_on_the_results": {"notes": ["Charges from +4 to −2 were calculated, in a supercell of 70 atoms whose images lie 11.3 Å apart. There, at one mean-value k-point, away from Γ, VASP relaxed 25 defect structures with PBEsol, and then, with r²SCAN+rVV10, the best at each charge that the defect held. A relaxation stops, often at its first step in the second functional, once it is predicted to gain under 4 meV more in the first or 8 meV in the second, and that gain is counted. One that runs out of steps may have up to 50 meV left. The size correction (after Kumagai and Oba) uses a static permittivity of 12.6 to 12.9 by axis, from our DFT code's perturbation theory with r²SCAN. That functional gives this crystal a direct gap of only 0.19 eV, so the permittivity is a rough one, from a coarse k-mesh that avoids the points of high symmetry.", "VASP then ran HSE06 on three of the defect's structures and on the perfect cell, with the atoms held. Those are the states that were stable in r²SCAN or might become so, and the hybrid hasn't tested any other charge. The valence-band top is the perfect cell's highest level, moved by HSE06's own step from its k-point to the true top, and the gap of 0.5 eV is HSE06's by our DFT code. The step from the perfect cell's highest filled level to the valence-band top is 0.24 eV, by two HSE06 runs in our DFT code on r²SCAN+rVV10's structures: the perfect supercell at its one k-point, and the crystal's own cell on a k-mesh. Having only one k-point shifts that level, usually downwards through the exact exchange, and counting the step from it cancels that error.", "A carrier is widely spread in the hybrid. In so small a cell its exchange with itself and the size correction then make its level too deep, so that isn't settled. In our tests such acceptors came out 0.15 to 0.35 eV deeper than measured.", "As the Fermi level rises through the gap, the defect's charge goes from 0 to −1, then −2. (0/−1) isn't settled: at a charge of 0, a further hole may well be held like the one before it, but this method can't show by how much. (−1/−2) isn't settled, and came out 0.20 eV above the valence-band top and 0.28 eV below the conduction-band bottom. It isn't known whether the defect can turn positive.", "Counting from the valence-band top, the study from r²SCAN+rVV10's energies, in the same gap, has (0/−1) shallow, about 0.036 eV from the valence-band top by a hydrogen-like model; (−1/−2) shallow, about 0.15 eV from the valence-band top by a hydrogen-like model.", "At a charge of −2, its nearest As (at first 2.59 Å away) moves about 0.4 Å inwards, and its 3 nearest S (at first 2.62 Å away) move by under 0.05 Å on average. At a charge of −1, with one unpaired electron and 74% of the atoms' spin on seven As, its nearest As (at first 2.59 Å away) moves about 0.5 Å inwards, and its 3 nearest S (at first 2.62 Å away) move by under 0.05 Å on average.", "At a charge of −1 a carrier has a wide orbital, which in so small a cell gains up to 0.07 eV too much by exchange with itself, so it may be bound that much less.", "At a charge of 0 or above, the vacancy's holes can bond the anions around it in many ways. So further starting structures brought those anions together, or moved one towards the empty site. The most promising new structures, if any, were also relaxed in r²SCAN+rVV10, and count where it finds them clearly lower. A still lower one isn't ruled out. That near the conduction-band bottom, and at so high a charge, (−1/−2) may not lie in the gap at all, given the error of the correction for the cell's size.", "These further numbers aren't settled. By HSE06's own states, at 0, −1 and −2, (0/−1) lies 0.12 eV inside the valence band. The energy of so spread a hole depends on the cell. At its one k-point, the perfect crystal's highest filled level lies 0.24 eV below the valence-band top, and the hole gains up to 0.07 eV by exchange with itself.", "The remaining notes are on the crystal's structure and ground state.", "In r²SCAN+rVV10, a gap as narrow as this crystal's is often half the real one, or less."]}, "run_times": {"this_property": ["Our DFT code, r²SCAN single point, 2 runs (10 atoms): 8 s (49 k-points) and 16 s (169 k-points) on 4 vCPUs (AMD EPYC).", "Our DFT code, r²SCAN single point with band energies, 4 runs (10 atoms, 100 k-points): from 12 s (bands at 8 k-points) to 32 s (bands at 55 k-points) on 4 vCPUs, summing to 70 s.", "Our DFT code, HSE06 single point (10 atoms, 64 k-points): 59 s on 16 vCPUs (AMD EPYC).", "Our DFT code, HSE06 single point with band energies (10 atoms, 64 k-points, bands at 3 k-points): 1.8 min on 16 vCPUs (AMD EPYC).", "Our DFT code, r²SCAN DFPT permittivity and Born charges with their ground state (10 atoms, 25 k-points): 3.0 min on 4 vCPUs (AMD EPYC 9R45).", "Our DFT code, r²SCAN DFPT Γ-point phonons with their ground state (10 atoms, 25 k-points): 42 min on 4 vCPUs (Intel Xeon 6975P-C).", "pydefect, finite-size charge corrections, 29 runs: 2 to 4 s each on 4 vCPUs (AMD EPYC), summing to 68 s.", "Our DFT code, HSE06 single point of the perfect supercell for the step to the valence-band top (70 atoms, 1 k-point): 60 s on 16 vCPUs (Intel Xeon).", "Our DFT code, HSE06 single point with band edges for the step to the valence-band top (10 atoms, 98 k-points): 51 s on 16 vCPUs (Intel Xeon).", "Its runs, timed or not, include those on the perfect crystal, and the semilocal search for the defect's structures."]}}